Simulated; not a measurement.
{"series": "The midpoint of the slip by 1/6[1 1 -2] on (1 1 1) in fcc Ni(1−x)V(x)", "what_changes": "the composition", "about": "These values are gathered from the members' own records, and the series may have further members that aren't given here. A pair of members is compared in the methods that have both. The methods disagree on it if two put it in opposite orders, each by more than any stated margin, and it's otherwise too close to tell if one is within that margin. Signs are counted likewise. A percentage is null where the mean size is within the margin. Agreement between methods doesn't show that they're right.", "quantities": [{"quantity": "the fault's energy, in mJ/m²", "methods_and_checks": ["The energy of slip hasn't been checked against measurements."], "members": [{"member": "x = 0"}, {"member": "x = 0.083"}]}]}